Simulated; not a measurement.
{"series": "infrared bands: on hydroxylated monoclinic HfO₂(-111), with 2.3 terminal OH and 2.3 bridging OH per nm²: MMe₃ binds at O–H and loses Me as CH₄", "what_changes": "the central atom M", "about": "These values are gathered from the members' own records, and the series may have further members that aren't given here. A pair of members is compared in the methods that have both. The methods disagree on it if two put it in opposite orders, each by more than any stated margin, and it's otherwise too close to tell if one is within that margin. Signs are counted likewise. A percentage is null where the mean size is within the margin. Agreement between methods doesn't show that they're right.", "quantities": [{"quantity": "the harmonic wavenumber of the mean C–H stretch of CH₃ on M, after the step, in cm⁻¹", "methods_and_checks": ["Plane-wave PAW DFT on slabs in VASP 6.6.1, with each method's force constants at its own minimum, for the atoms around the named group alone. In the quantity's name, M stands for an added group's central atom, A for one of the face's own atoms other than C, N, O or a chalcogen, and Hal for a halogen. A mean is over r²SCAN+rVV10's modes of that motion, by our code's assignment, whatever their phase or intensity, so neither it nor a highest mode need be where a member's band peaks. The other methods' modes are matched to those. Anharmonicity, which these values lack, lowers a stretch of H by about 4%, or more if it's hydrogen-bonded. Against 27 measured bands of groups on oxides and nitrides, mostly as powders or films, r²SCAN+rVV10's wavenumbers (with anharmonicity for stretches of H, and otherwise harmonic) are a median 1.5% off, or 27 cm⁻¹, with 11 too high. 25 are within 6%, and the worst is 9% off. Of 24 differences of 20 cm⁻¹ or more between like bands, 19 have the right sign, and their median error is 60%. 2 more measured bands couldn't be matched with a calculated one. 1 hadn't finished, and couldn't turn the verdict. That missed our marks, which were a median of 2.5%, nine in ten within 6%, four signs in five, and differences to 50%."], "members": [{"member": "Al (monomer)", "note": "Here it's the mean C–H stretch of CH₃ on Al.", "r²SCAN+rVV10": 3044.0, "rev-vdW-DF2": 2963.0, "PBEsol": 2991.0}, {"member": "In", "note": "Here it's the mean C–H stretch of CH₃ on In. Its own record lists a doubt.", "r²SCAN+rVV10": 3082.0, "rev-vdW-DF2": 3006.0, "PBEsol": 3020.0}], "agreement": {"margin": 10.0, "all methods": {"on_each_member's_sign": {"agree": 2, "disagree": 0}, "on_each_pair's_order": {"agree": 1, "disagree": 0}}, "rev-vdW-DF2 against r²SCAN+rVV10": {"on_each_member's_sign": {"agree": 2, "disagree": 0}, "on_each_pair's_order": {"agree": 1, "disagree": 0}, "mean_difference": -78.5, "mean_absolute_difference_as_percent_of_the_mean_size": 2.6, "mean_absolute_difference_in_changes_between_members_as_percent_of_their_mean_size": 13.2}, "PBEsol against r²SCAN+rVV10": {"on_each_member's_sign": {"agree": 2, "disagree": 0}, "on_each_pair's_order": {"agree": 1, "disagree": 0}, "mean_difference": -57.5, "mean_absolute_difference_as_percent_of_the_mean_size": 1.9, "mean_absolute_difference_in_changes_between_members_as_percent_of_their_mean_size": 23.7}}}, {"quantity": "the harmonic wavenumber of the mean umbrella of CH₃ on M, after the step, in cm⁻¹", "methods_and_checks": ["Plane-wave PAW DFT on slabs in VASP 6.6.1, with each method's force constants at its own minimum, for the atoms around the named group alone. In the quantity's name, M stands for an added group's central atom, A for one of the face's own atoms other than C, N, O or a chalcogen, and Hal for a halogen. A mean is over r²SCAN+rVV10's modes of that motion, by our code's assignment, whatever their phase or intensity, so neither it nor a highest mode need be where a member's band peaks. The other methods' modes are matched to those. Anharmonicity, which these values lack, lowers a stretch of H by about 4%, or more if it's hydrogen-bonded. Against 27 measured bands of groups on oxides and nitrides, mostly as powders or films, r²SCAN+rVV10's wavenumbers (with anharmonicity for stretches of H, and otherwise harmonic) are a median 1.5% off, or 27 cm⁻¹, with 11 too high. 25 are within 6%, and the worst is 9% off. Of 24 differences of 20 cm⁻¹ or more between like bands, 19 have the right sign, and their median error is 60%. 2 more measured bands couldn't be matched with a calculated one. 1 hadn't finished, and couldn't turn the verdict. That missed our marks, which were a median of 2.5%, nine in ten within 6%, four signs in five, and differences to 50%."], "members": [{"member": "Al (monomer)", "note": "Here it's the mean umbrella of CH₃ on Al.", "r²SCAN+rVV10": 1211.0, "rev-vdW-DF2": 1187.0, "PBEsol": 1160.0}, {"member": "In", "note": "Here it's the mean umbrella of CH₃ on In. Its own record lists a doubt.", "r²SCAN+rVV10": 1182.0, "rev-vdW-DF2": 1152.0, "PBEsol": 1133.0}], "agreement": {"margin": 10.0, "all methods": {"on_each_member's_sign": {"agree": 2, "disagree": 0}, "on_each_pair's_order": {"agree": 1, "disagree": 0}}, "rev-vdW-DF2 against r²SCAN+rVV10": {"on_each_member's_sign": {"agree": 2, "disagree": 0}, "on_each_pair's_order": {"agree": 1, "disagree": 0}, "mean_difference": -27.0, "mean_absolute_difference_as_percent_of_the_mean_size": 2.3, "mean_absolute_difference_in_changes_between_members_as_percent_of_their_mean_size": 20.7}, "PBEsol against r²SCAN+rVV10": {"on_each_member's_sign": {"agree": 2, "disagree": 0}, "on_each_pair's_order": {"agree": 1, "disagree": 0}, "mean_difference": -50.0, "mean_absolute_difference_as_percent_of_the_mean_size": 4.2, "mean_absolute_difference_in_changes_between_members_as_percent_of_their_mean_size": 6.9}}}, {"quantity": "the harmonic wavenumber of the highest heavy-atom stretch of OH on A and M, after the step, in cm⁻¹", "methods_and_checks": ["Plane-wave PAW DFT on slabs in VASP 6.6.1, with each method's force constants at its own minimum, for the atoms around the named group alone. In the quantity's name, M stands for an added group's central atom, A for one of the face's own atoms other than C, N, O or a chalcogen, and Hal for a halogen. A mean is over r²SCAN+rVV10's modes of that motion, by our code's assignment, whatever their phase or intensity, so neither it nor a highest mode need be where a member's band peaks. The other methods' modes are matched to those. Anharmonicity, which these values lack, lowers a stretch of H by about 4%, or more if it's hydrogen-bonded. Against 27 measured bands of groups on oxides and nitrides, mostly as powders or films, r²SCAN+rVV10's wavenumbers (with anharmonicity for stretches of H, and otherwise harmonic) are a median 1.5% off, or 27 cm⁻¹, with 11 too high. 25 are within 6%, and the worst is 9% off. Of 24 differences of 20 cm⁻¹ or more between like bands, 19 have the right sign, and their median error is 60%. 2 more measured bands couldn't be matched with a calculated one. 1 hadn't finished, and couldn't turn the verdict. That missed our marks, which were a median of 2.5%, nine in ten within 6%, four signs in five, and differences to 50%."], "members": [{"member": "Al (monomer)", "note": "Here it's the highest heavy-atom stretch of OH on Al and Hf.", "r²SCAN+rVV10": 601.0, "rev-vdW-DF2": 580.0, "PBEsol": 593.0}, {"member": "In", "note": "Here it's the highest heavy-atom stretch of OH on Hf and In. Its own record lists a doubt.", "r²SCAN+rVV10": 486.0, "rev-vdW-DF2": 466.0, "PBEsol": 480.0}], "agreement": {"margin": 10.0, "all methods": {"on_each_member's_sign": {"agree": 2, "disagree": 0}, "on_each_pair's_order": {"agree": 1, "disagree": 0}}, "rev-vdW-DF2 against r²SCAN+rVV10": {"on_each_member's_sign": {"agree": 2, "disagree": 0}, "on_each_pair's_order": {"agree": 1, "disagree": 0}, "mean_difference": -20.5, "mean_absolute_difference_as_percent_of_the_mean_size": 3.8, "mean_absolute_difference_in_changes_between_members_as_percent_of_their_mean_size": 0.9}, "PBEsol against r²SCAN+rVV10": {"on_each_member's_sign": {"agree": 2, "disagree": 0}, "on_each_pair's_order": {"agree": 1, "disagree": 0}, "mean_difference": -7.0, "mean_absolute_difference_as_percent_of_the_mean_size": 1.3, "mean_absolute_difference_in_changes_between_members_as_percent_of_their_mean_size": 1.7}}}]}